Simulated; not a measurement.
{"formula": "BaCuSi2O6", "space_group": "I4_1/acd", "property": "magnetic ground state among collinear orders", "method": {"name": "r²SCAN+U (U = 3 eV on Cu)", "program": "dft", "known_error": "It can choose the wrong order, or give one to a crystal that really has none, and on three antiferromagnets of divalent Cu in our tests, r²SCAN with a U made the strongest coupling 1.3 to 1.9 times the measured one. Its competing phases and elements may have used any of our builds. Put on one zero, their energies agreed within 0.13 meV per atom in nine of ten, but about one magnetic run in fifty ended in another state."}, "notes": ["The moments are spins alone, and a site's is that within a sphere whose radius is about 0.4 of its atom's shortest bond.", "A label such as O1 counts that element's sites, in the structure's order.", "In our tests on ten oxides and oxychlorides of divalent Cu, the gap in r²SCAN with a U missed measured ones by 0.4 eV on average, and was from 1.0 too narrow to 0.4 too wide."], "caution": "Some of these results are doubtful; see the notes after them.", "structure": {"origin_choice": 2, "cell": {"a": 9.977, "c": 22.537}, "sites": [["Ba", "16e", 0.2364, 0, 0.25], ["Cu", "16d", 0, 0.25, 0.0655], ["Si", "32g", 0.0014, 0.026, 0.8746], ["O", "32g", 0.0329, 0.0591, 0.0667], ["O", "32g", 0.0352, 0.0578, 0.6846], ["O", "32g", 0.1267, 0.1223, 0.3576]], "relaxed_in": "r²SCAN+U (U = 3 eV on Cu)", "starting_structure": "a measured one from the Crystallography Open Database"}, "values": {"magnetic_order": "antiferromagnetic", "kind_of_order_is_decided_in_this_method": true, "net_moment_μB_per_formula_unit": 0.0, "site_moments_μB": {"Cu": [0.7, -0.7], "O1": [0.06, -0.06], "O2": [0.06, -0.06]}, "list_of_orders": [{"order": "the ground state's order (spins opposed in all of the Cu–Cu pairs at 2.68 Å, none at 5.80 Å and none at 7.05 Å)", "energy_meV_per_magnetic_atom": -4.0}, {"order": "spins opposed in all of the Cu–Cu pairs at 2.68 Å, all at 5.80 Å and none at 7.05 Å", "energy_meV_per_magnetic_atom": -3.9}, {"order": "spins opposed in all of the Cu–Cu pairs at 2.68 Å, half at 5.80 Å and half at 7.05 Å", "energy_meV_per_magnetic_atom": -3.3}, {"order": "spins opposed in 3/4 of the Cu–Cu pairs at 2.68 Å, 1/4 at 5.80 Å and 1/4 at 7.05 Å", "energy_meV_per_magnetic_atom": -2.9}, {"order": "parallel spins", "energy_meV_per_magnetic_atom": 0}]}, "ground_state": {"method": "r²SCAN+U", "program": "dft", "energy_above_hull_meV_per_atom": 0}, "notes_on_the_results": {"notes": ["By their coarse meshes of k-points, the list's energies can be several meV off.", "Spins are opposed in all of the Cu–Cu pairs at 2.68 Å. The spins form (001) layers 2.7 to 3.0 Å apart, two up and two down.", "This is the lowest state found from 26 collinear starts. The list's distances and energies, per Cu, are from rougher runs with fewer k-points, on the structure relaxed from parallel spins. With the full k-points, and relaxed only where that promised a gain, this state lies 4.0 meV per Cu below parallel spins. Relaxing this order promised next to no gain, so its structure is the one to which the parallel start relaxed. In rougher runs, whose k-points may differ, another magnetic order lies only 1.7 meV per Cu above the one that is given, and has a gap in r²SCAN+U that is about 0.3 eV narrower. The list leaves out further states, from −2.9 up.", "The electrons with a U may settle in several states, and this is the lowest that a search found in this cell."]}}